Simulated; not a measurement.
{"formula": "Hf3Ti", "space_group": "P6_3/mmc", "property": "optical response and colour of a metal", "method": {"name": "r²SCAN", "program": "dft", "known_error": "In our tests on 21 metals, its reflectance near 633 nm missed the measured one by 4 percentage points in the median, but by 19 to 28 in copper, TiN and AuAl₂, and in an earlier test by 38 in VN."}, "notes": ["The spectrum is that of independent particles, without local fields or spin–orbit coupling. The free electrons' damping isn't calculated, but taken as 0.1 eV. The transitions between bands are smeared by 0.1 eV, and their lifetimes, which would smooth peaks and dips, are left out.", "A reflectance is a flat surface's at normal incidence, and the colour is that of its mirror reflection in daylight. They and ε are means over polarisations. The film is free-standing and has that mean ε, and the sunlight is AM1.5G. The sphere is far smaller than the wavelength, and a value for a range is a mean over photon energy. The dip is the lowest clear local minimum from 390 to 750 nm, and its place is only rough.", "The lowest plasmon is taken as the first energy at which ε₁ rises through zero with an ε₂ under 2, or under 5 if that zero is sharp. The strongest peak of energy loss can lie far higher. Over 8 eV ε₁ often grazes zero, so the plasmon can be many eV wide, and another zero could have counted. Its energy hasn't been tested against measurement."], "structure": {"cell": {"a": 6.284, "c": 4.94}, "sites": [["Hf", "6h", 0.8301, 0.6602, 0.25], ["Ti", "2c", "1/3", "2/3", 0.25]], "relaxed_in": "r²SCAN", "starting_structure": "a calculated one from the Open Quantum Materials Database"}, "values": {"unscreened_plasma_energy_of_free_electrons_eV": 3.87, "polarisation_of_plasmon_and_onset": "none, as they are those of the mean ε", "lowest_plasmon_eV": 16.56, "interband_onset_eV": null, "reflectance_percent": {"450 nm": 55, "550 nm": 59, "633 nm": 56, "650 nm": 56}, "permittivity_at_633_nm": {"ε1": 3.3, "ε2": 27}, "dip_in_reflectance": {"wavelength_nm": 700, "reflectance_percent": 54}, "interband_ε2": {"0.5 eV": 19, "0.75 eV": 35, "1 eV": 44, "1.25 eV": 31, "1.5 eV": 29, "2 eV": 26, "3 eV": 18, "5 eV": 8.4}, "colour_CIELAB": {"L*": 81, "a*": -4, "b*": 2, "C*": 4}, "sunlight_absorbed_by_an_opaque_piece_percent": 42, "daylight_through_a_10_nm_film_percent": 17, "width_of_hyperbolic_range_eV": 0.0, "absorption_of_a_small_sphere_in_water_um2_per_um3": {"400 to 700 nm": 12, "700 to 1350 nm": 4.2}, "mean_interband_ε2_from_800_to_2500_nm": 34}, "ground_state": {"method": "r²SCAN", "program": "dft", "energy_above_hull_meV_per_atom": 32, "magnetic_order": "none"}, "notes_on_the_results": {"notes": ["The free electrons' plasma energy is 3.87 eV (3.8 across c and 3.9 along c). The mean ε₁ first rises through zero at 0.55 eV, but with an ε₂ of 32 that is too damped to count as a plasmon. The lowest zero that is sharp, or has little loss, is the plasmon at 16.56 eV.", "Up to 8 eV, the mean ε₂ of the transitions between bands has a local peak of 46 at 1.0 eV. It is already over 1 at 0.3 eV, the lowest energy that is looked at, so no onset is given. A clear window, in which it stays under 1 just above the plasmon, is looked for only where the plasmon lies under 5 eV.", "At 633 nm, by axis, ε is 7.3 + 24i across c and −4.5 + 34i along c. Depending on the polarisation, it reflects 52% across c and 64% along c, a contrast of 12 points.", "The absorption of a small sphere of it in water has no strong, clear peak between 0.5 and 5 eV, but rises to 61 μm² per μm³ by 5 eV. The sphere's plasmon needs ε₁ near −3.5 and a small ε₂.", "From 0.93 eV to 1.66 eV, ε₁ is negative for one polarisation and positive for another, and that is the widest of several such stretches. But to count as hyperbolic it has to be larger in size than ε₂ in both, and no such range is 0.05 eV wide. Within that stretch it comes nearest at 1.12 eV, where ε is 12 + 31i across c and −18 + 47i along c."]}, "run_times": {"this_property": ["r²SCAN single point with independent-particle optics (8 atoms, 441 k-points, 182 bands, k·p interpolation between the k-points): 2.1 min on 4 vCPUs (AMD EPYC)."]}}